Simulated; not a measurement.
{"formula": "V2Ru5SiB2", "space_group": "P4/mbm", "property": "orbital make-up of the electronic states", "method": {"name": "r²SCAN, with Löwdin's projections of the states", "program": "our DFT code", "known_error": "In our tests on 61 crystals, our DFT code and VASP agreed within 0.05 eV on a centre and 1 point on a share nine times in ten, but another choice of orbitals often changes a share by 10 to 60% of itself, and typically moves a centre by 0.1 eV, or by 0.3 for an early metal's d and 0.7 for a metal's p."}, "notes": ["Our DFT code projects the states on free atoms' orbitals, made orthogonal by Löwdin's method, and our own script averages over energy, so counts and shares are approximate.", "A shell's centre is the mean energy of the middle 80% of its filled states, over all its element's atoms, and its marks are the means around their 10% and 90% points. Its count includes its share of the bonds, so a formally empty shell has one too.", "Energies are from the Fermi level, and states are counted down to −12 eV, or −17 for V 3d, Si 3p and B 2p. A shell may have gaps between its marks, so its centre is a mean and needn't be a level. Weight in a distant band can pull a mark far out, and the centre too.", "Densities of states are of both spins, and are converged to about 5%, except beside narrow peaks and in dips. Those at the Fermi level are averaged over about 0.1 eV, so beside a steep edge they take in its tail.", "The rest of the states lies in shells that aren't named, such as most elements' outer s, or in no orbital, as between the atoms. Most metals' empty p shells aren't projected on, so their neighbours' counts and shares take in part of that weight.", "The remaining notes are on the crystal's structure and ground state.", "r²SCAN can give a metal moments that are too large, or that the real one lacks, and can choose the wrong order."], "caution": "The crystal's structure or ground state is in some doubt; see the notes after the results.", "values": {"filled_shells": {"V 3d": {"electrons_per_atom": 3.7, "centre_eV": -2.1, "lower_mark_eV": -4.8, "upper_mark_eV": -0.5}, "Ru 4d": {"electrons_per_atom": 7.3, "centre_eV": -3.2, "lower_mark_eV": -6.3, "upper_mark_eV": -1.0}, "Si 3p": {"electrons_per_atom": 2.7, "centre_eV": -4.55, "lower_mark_eV": -7.4, "upper_mark_eV": -1.6}, "B 2p": {"electrons_per_atom": 2.4, "centre_eV": -4.69, "lower_mark_eV": -6.7, "upper_mark_eV": -1.8}}, "states_at_the_fermi_level_per_eV_per_atom": 0.33, "mean_states_per_eV_per_atom_in_ranges_from_the_fermi_level": {"−1.5 to 0 eV": 0.77, "−0.3 to 0 eV": 0.4, "0 to 0.3 eV": 0.41, "0 to 1.5 eV": 0.76}, "shares_at_the_fermi_level_percent": {"Ru 4d": 45, "V 3d": 42, "B 2p": 4, "Si 3p": 2, "the rest": 8}, "states_at_the_fermi_level_per_eV_per_atom_of_its_element": {"V 3d": 0.69, "Ru 4d": 0.3, "Si 3p": 0.055, "B 2p": 0.06}}, "structure": {"cell": {"a": 9.068, "c": 2.882}, "sites": [["V", "4g", 0.1764, 0.6764, 0], ["Ru", "2c", 0, 0.5, 0.5], ["Ru", "8j", 0.0707, 0.2093, 0.5], ["Si", "2a", 0, 0, 0], ["B", "4g", 0.3743, 0.8743, 0]], "relaxed_in": "r²SCAN", "starting_structure": "a calculated one from the Alexandria database"}, "ground_state": {"method": "r²SCAN", "program": "our DFT code", "energy_above_hull_meV_per_atom": 0, "magnetic_order": "ferromagnetic", "kind_of_order_is_decided_in_this_method": false}, "notes_on_the_results": {"notes": ["Within 1.5 eV of the Fermi level the density of states, per eV and atom and averaged over about 0.1 eV, is highest (1.28) at the upper end of that range. Within 1.5 eV of the Fermi level it is lowest (0.33) at the Fermi level.", "The remaining notes are on the crystal's structure and ground state.", "The magnetic order is undecided, since the lowest states are too close to rank with confidence."]}, "run_times": {"this_property": ["Our DFT code, r²SCAN single point with density of states (20 atoms, 192 k-points, 1,472-point k-mesh for the density of states, spin-polarised): 94 s on 16 vCPUs (AMD EPYC)."]}}